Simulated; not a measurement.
{"formula": "La3PdN", "space_group": "Pnma", "property": "electric field gradients and quadrupole couplings", "method": {"name": "r²SCAN", "program": "dft", "known_error": "In our tests on 74 crystals, 83 quadrupole couplings of various elements lay typically 10% from the measured ones, and within 25% four times in five, though small ones can be far off."}, "notes": ["The gradients are for atoms at rest. Vzz is the tensor's principal value of largest size. A coupling is the size of eQVzz/h, for the isotope's tabulated quadrupole moment Q (Stone, IAEA, INDC(NDS)-0833, 2021). A site's number counts its element's sites in the structure's order."], "caution": "Some of these results are doubtful; see the notes after them.", "values": {"sites": {"La1": {"Vzz_1e21_V_per_m2": -21.7, "asymmetry": 0.56, "isotope": "139La", "quadrupole_coupling_size_MHz": 108, "highest_NQR_line_MHz": 22.4}, "La2": {"Vzz_1e21_V_per_m2": -23.1, "asymmetry": 0.36, "isotope": "139La", "quadrupole_coupling_size_MHz": 115, "highest_NQR_line_MHz": 24.3}, "Pd": {"Vzz_1e21_V_per_m2": null}, "N": {"Vzz_1e21_V_per_m2": -0.33, "asymmetry": 0.43, "Vzz_axis": "at 57° to its shortest bond (to La)", "isotope": "14N", "quadrupole_coupling_size_MHz": 0.161, "highest_NQR_line_MHz": 0.138}}}, "structure": {"cell": {"a": 7.189, "b": 10.041, "c": 6.906}, "sites": [["La", "4c", 0.0348, 0.25, 0.0988], ["La", "8d", 0.1964, 0.0512, 0.6935], ["Pd", "4c", 0.4336, 0.25, 0.9713], ["N", "4a", 0, 0, 0]], "relaxed_in": "r²SCAN", "starting_structure": "a guess, made by putting other elements into another crystal's structure, and relaxing or resizing it with learned potentials"}, "ground_state": {"method": "r²SCAN", "program": "dft", "energy_above_hull_meV_per_atom": 0, "magnetic_order": "none"}, "notes_on_the_results": {"notes": ["In 10²¹ V/m², Vzz comes out as +7.42 (asymmetry 0.31) at Pd. That isn't given as a value, since it's what is left of large parts that cancel, on which our codes have disagreed.", "By Löwdin's projections, N's p orbital along the axis of Vzz holds 1.38 electrons, and the two across it 1.37 each on average. These counts move charge from anions to cations, so they compare only between sites with like neighbours, and to about 0.03 electron. In our tests an imbalance of under 0.2 electron followed the gradient poorly.", "At La1 and La2, a coarser mesh of k-points may change the gradient by up to a quarter, or by 0.04 × 10²¹ V/m² where it is small."]}, "run_times": {"this_property": ["r²SCAN single point with electric field gradients, 2 runs (20 atoms): 17 s (200 k-points) and 32 s (392 k-points) on 16 vCPUs (AMD EPYC).", "r²SCAN single point (20 atoms, 200 k-points): 32 s on 16 vCPUs (AMD EPYC).", "Together these used 22 vCPU-minutes."]}}